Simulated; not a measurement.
{"formula": "Lu2ZrO5", "space_group": "Cmcm", "property": "point defect", "of": {"defect": "interstitial Zr"}, "method": {"name": "r²SCAN supercell at one k-point, searched from several starting structures in PBEsol, corrected for its size, and set against HSE06's band edges", "program": "VASP 6.6.1, with our DFT code for the band edges and the permittivity, and pydefect 0.10.1 for the correction"}, "notes": ["Charges from +4 to −4 were calculated, in a supercell of 80 atoms whose images lie 10.8 Å apart. There, at one mean-value k-point, away from Γ, VASP relaxed 24 defect structures with PBEsol, and then, with r²SCAN, the best at each charge that the defect held. A relaxation stops, often at its first step in the second functional, once it is predicted to gain under 4 meV more in the first or 8 meV in the second, and that gain is counted. One that runs out of steps may have up to 50 meV left. The size correction (after Kumagai and Oba) uses a static permittivity of 9.3 to 15.4 by axis.", "The remaining notes are on the crystal's structure and ground state.", "The gap in r²SCAN is typically 20 to 30% too narrow, by our tests."], "caution": "Some of these results are doubtful; see the notes after them.", "structure": {"cell": {"a": 4.059, "b": 10.937, "c": 10.772}, "sites": [["Lu", "8f", 0, 0.1397, 0.0641], ["Zr", "4c", 0, 0.8201, 0.25], ["O", "4c", 0, 0.2556, 0.25], ["O", "8f", 0, 0.0481, 0.6182], ["O", "8f", 0, 0.2948, 0.5828]], "relaxed_in": "r²SCAN", "starting_structure": "a calculated one, made by putting other elements into a structure from the Materials Project or the Crystallography Open Database and relaxing it with the learned potential PET-OMat"}, "values": {"host_band_gap_eV": 5.8, "stable_charges": [4, 3, 1, 0, -1, -2], "further_charges_may_be_stable": true, "transition_levels": [{"charges": "+4/+3", "above_valence_band_eV": 3.44, "below_conduction_band_eV": 2.36}, {"charges": "+3/+1", "above_valence_band_eV": 3.99, "below_conduction_band_eV": 1.81}, {"charges": "+1/0", "above_valence_band_eV": 4.74, "below_conduction_band_eV": 1.06}, {"charges": "0/-1", "above_valence_band_eV": 5.3, "below_conduction_band_eV": 0.5}, {"charges": "-1/-2", "above_valence_band_eV": 5.52, "below_conduction_band_eV": 0.28}], "formation_energy_with_fermi_level_at_valence_band_top_eV": {"+4": -13.15, "+3": -9.71, "+2": -5.69, "+1": -1.73, "0": 3.02, "-1": 8.31, "-2": 13.83, "-3": 19.98, "-4": 25.73}, "formation_energy_with_fermi_level_in_mid_gap_eV": -1.55, "growth_for_these_energies": {"favours_the_defect": "most", "chemical_potentials_from_elements_at_0_K_eV": {"Zr": -0.28}, "in_equilibrium_with": ["the phases into which the crystal would decompose, in its place", "solid Lu₂O₃ from the Materials Project", "solid Lu₄Zr₃O₁₂ from the Materials Project", "solid ZrO (structure by analogy)"]}, "opposite_growth": {"chemical_potentials_from_elements_at_0_K_eV": {"Zr": -9.14}, "in_equilibrium_with": ["the phases into which the crystal would decompose, in its place", "O₂ gas at 1000 K and 1 bar", "solid Lu₂O₃ from the Materials Project", "solid Lu₄Zr₃O₁₂ from the Materials Project"], "adds_to_formation_energy_eV": 8.86}, "unpaired_electrons": {"+4": 0, "+3": 1, "+1": 1, "0": 0, "-1": 1, "-2": 0}, "capture_of_a_carrier": {"charge_before": 3, "captures": "hole", "zero_phonon_line_eV": 3.44, "relaxation_energy_eV": 1.05, "mean_phonon_energy_meV": 62, "huang_rhys_factor": 17.0, "classical_barrier_to_nonradiative_capture_eV": 1.35, "emission_peak_if_radiative_eV": 2.38, "emission_width_at_300_K_eV": 0.66}}, "ground_state": {"method": "r²SCAN", "program": "our DFT code", "energy_above_hull_meV_per_atom": 37, "magnetic_order": "none"}, "notes_on_the_results": {"notes": ["Aligned by the mean electrostatic potential, HSE06's valence-band top lies 0.92 eV below r²SCAN's, and its conduction-band bottom 0.33 eV above r²SCAN's, whose gap is 4.55 eV with the supercell's settings. Unless it is said below, a deep level stays put while those edges move, so its depth changes by that edge's shift.", "The level (+3/+1) takes more than one electron at once, but there the charge +2 lies 0.03 eV higher, so near that a negative U isn't shown.", "At a charge of +4, it has 6 O at 2.13 to 2.16 Å. At a charge of +3, with one unpaired electron and 67% of the atoms' spin on one Zr, it has 7 O at 2.25 to 2.46 Å. At a charge of +1, with one unpaired electron and 64% of the atoms' spin on one Zr, it has 6 O at 2.24 to 2.57 Å. At a charge of 0, it has 6 O at 2.28 to 2.67 Å. At a charge of −1, with one unpaired electron and 64% of the atoms' spin on three Zr, it has 6 O at 2.30 to 2.79 Å and 2 Zr at 2.74 Å, and one O atom has moved 0.9 Å away from it.", "At a charge of −4 it or the atoms near it can rearrange, but the best such structure that was found misses being stable by 0.30 eV where it comes nearest: it has 5 O at 2.34 to 2.71 Å and 1 Zr at 2.76 Å, and 2 O atoms have moved 0.8 Å away from it.", "These energies put the crystal 37 meV per atom above its competing phases of other formulas, so it is taken as level with them, which narrows the chemical potentials' range or fixes them. From its element at 0 K, whatever else that would form, it costs 0.28 eV less.", "At a charge of +3 the defect can capture a hole from the valence-band top, which frees 3.44 eV. The atoms then move, by 2.3 amu^½ Å in mass-weighted distance, and give 1.05 eV to phonons, so the emission peaks at 2.38 eV. Of that relaxation, 0.35 eV is the correction for the cell's size, mostly for the ions' polarisation beyond it. The motion and its forces are only those within the cell. By the forces that set off that motion, the phonons' mean energy is 62 meV, and so the Huang–Rhys factor is 17. That makes the band 0.60 eV wide at half its height in the cold, and 0.66 eV at 300 K. The two states' parabolas cross 1.3 eV up, which is the classical barrier to capture without light. Any error in HSE06's gap passes into these energies. Stiff modes rule the phonons' mean energy, so the Huang–Rhys factor is a lower bound. In our tests in GaN, this method's emission peaks were 0.15 to 0.9 eV too low.", "Where Zr has a partly filled d or f shell, its levels are less sure, since r²SCAN misplaces such a shell. That near the conduction-band bottom, and at so high a charge, (−1/−2) may not lie in the gap at all, given the error of the correction for the cell's size.", "O₂ is taken as no richer than at 1000 K and 1 bar, and all else is at 0 K. With the Fermi level less than 3.29 eV above the valence-band top its energy is below zero, so it would form until it had pushed the Fermi level back.", "At a charge of −3, where it isn't stable, the last carriers may be the band's own, which only so small a cell holds near the defect. The size correction reaches 3.3 eV, so the energy at a charge of +4 and +3 is less sure. The level (−1/−2) lies inside r²SCAN's own conduction band, and would leave the gap if it moved with that edge to HSE06's. By this method, the last electron at a charge of −2 is bound hardly more deeply, if at all, than one that traps itself in the perfect crystal, which gains 0.21 eV with its self-interaction avoided. So it may belong or pass to the host, and that charge may not be stable. The charge −1 is stable by only 0.11 eV, which is within this method's error, so it may not be stable at all. Its structure at a charge of −2 isn't described here, and may differ by bonds that are broken or made. Each charge's spin was chosen at a k-point that splits degenerate levels, and in PBEsol unless another came close there, so a higher one may be the true one. Only its likeliest places were calculated, so a lower one may have been missed. Only the nearest neighbours are listed, so longer bonds may be left out. HSE06 often makes so wide a gap too narrow, by a few tenths of an eV or, in the widest, by over 2 eV, so levels may lie further from one edge or both than is given, and one just inside the true gap may be missed. The edges' error also passes into the formation energies of charged states, and of those with a shallow or localised carrier."], "on_the_method": {"known_error": "This sort of defect wasn't checked systematically, but donors' levels deeper than 0.1 eV were 0.4 eV from measured ones on average, and anion vacancies' 0.6 eV; formation energies were 0.5 eV off for Schottky and Frenkel pairs, nearly all in halides, and a like calculation of neutral oxygen vacancies was 0.8 eV off."}}, "run_times": {"this_property": ["Our DFT code, r²SCAN single point (16 atoms, 48 k-points): 6 s on 4 vCPUs (AMD EPYC 9R45).", "Our DFT code, HSE06 single point with band energies (16 atoms, 24 k-points, bands at 3 k-points): 78 s on 16 vCPUs (AMD EPYC).", "Our DFT code, r²SCAN single point with band energies (16 atoms, 96 k-points, bands at 4 k-points): 17 s on 4 vCPUs (AMD EPYC).", "Our DFT code, r²SCAN DFPT Γ-point phonons, permittivity and Born charges with their ground state (16 atoms, 48 k-points, further k-points of its own for the field's response): 3.4 min on 4 vCPUs (Intel Xeon Platinum 8488C).", "pydefect, finite-size charge corrections, 32 runs: 2 to 4 s each on 4 vCPUs (AMD EPYC), summing to 91 s.", "Its runs, timed or not, include those on the perfect crystal, and any on an element, but not those behind its hull of competing phases."]}}